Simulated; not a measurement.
{"formula": "Mg2NiSn2", "space_group": "C2/m", "property": "plasma frequency and Fermi velocity", "method": {"name": "r²SCAN", "program": "The DFT code and BoltzTraP2 26.3.1", "known_error": "In our tests on 28 metals, its plasma frequencies missed the measured ones by 13% in the median and were mostly too high, most of all in the magnets Fe and FeSn, at 1.7 and 2.6 times the measured."}, "notes": ["BoltzTraP2 interpolated the bands from 4031 irreducible k-points. The sums over the Fermi surface are at 300 K, without spin–orbit coupling. The plasma frequency is Drude's, unscreened. All electrons are taken to have one mean free path λ, which isn't calculated. Correlations that make electrons heavier are left out.", "The remaining notes are on the crystal's structure and ground state.", "r²SCAN puts grey tin, the reference for Sn, about 0.1 eV per atom too far below white tin, the metal (against the real difference in Mehl et al., arXiv:2010.07168). So a metal's formation energy can be about 0.1 eV too high for each Sn atom, as our fit to measured intermetallics also finds, with a wide scatter. That changes its energy above the hull only where elemental Sn is a competing phase."], "values": {"plasma_frequency_eV": 3.91, "rms_fermi_velocity_1e5_m_per_s": 6.2, "resistivity_times_mean_free_path_1e-16_ohm_m2": 21.9, "lowest_plasma_frequency_eV": 3.4, "highest_plasma_frequency_eV": 4.65, "resistivity_times_mean_free_path_along_best_axis_1e-16_ohm_m2": 17.2, "resistivity_times_mean_free_path_along_worst_axis_1e-16_ohm_m2": 26.6}, "structure": {"cell": {"a": 9.848, "b": 4.133, "c": 10.233, "beta": 98.2}, "sites": [["Mg", "4i", 0.0873, 0, 0.1846], ["Mg", "4i", 0.4043, 0, 0.3404], ["Ni", "4i", 0.1971, 0, 0.818], ["Sn", "4i", 0.3001, 0, 0.6018], ["Sn", "4i", 0.3622, 0, 0.0457]], "relaxed_in": "r²SCAN", "starting_structure": "a guess, made by putting other elements into a known structure and scaling its cell"}, "ground_state": {"method": "r²SCAN", "program": "dft", "energy_above_hull_meV_per_atom": 44, "magnetic_order": "none"}, "notes_on_the_results": {"notes": ["The plasma frequency is 4.65 eV along b, 3.56 at 8° from the normal to the ab plane and 3.40 at 8° from a, with a root mean square of 3.91. On their own k-mesh, these sums have 0.31 states per eV and atom at the Fermi level.", "The resistivity times λ is 17.2 × 10⁻¹⁶ Ω m² along b, 24.3 at 12° from the normal to the ab plane and 26.6 at 12° from a, with a harmonic mean of 21.9.", "The remaining notes are on the crystal's structure and ground state.", "The crystal's relaxation began in space group P-1 with 10 atoms in the primitive cell, and ended within 0.03 Å of the higher symmetry of space group C2/m."]}, "run_times": {"this_property": ["r²SCAN single point with band energies, 9 runs (10 atoms, 224 k-points): from 15 s (bands at 217 k-points) to 58 s (bands at 1,344 k-points) on 16 vCPUs, summing to 4.1 min.", "BoltzTraP2, band interpolation and Boltzmann transport, 3 runs (10 atoms): from 6 s (5 bands, 217 irreducible k-points) to 12 s (6 bands, 1,450 irreducible k-points) on 4 vCPUs (Intel Xeon), summing to 25 s.", "BoltzTraP2, band interpolation and Boltzmann transport (10 atoms, 6 bands, 4,031 irreducible k-points): 86 s on 32 vCPUs (AMD EPYC).", "Together these used 1.9 vCPU-hours."]}}